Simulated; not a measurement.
{"material": "amorphous Ga₀.₉Hf₀.₁O₁.₁₃N₀.₂₈ on In₂AsP", "family": "amorphous insulators on silicon, germanium and other cubic channels", "design": {"channel": "In2AsP", "host": "Ga", "guest": "Hf", "share": 0.1, "nitrogen": 0.2}, "what": "one periodic stack of amorphous Ga₀.₉Hf₀.₁O₁.₁₃N₀.₂₈ and In₂AsP(001), with two interfaces", "formula": "Ga67Hf7In48As20N23O92P20", "method": "A stack is periodic, with two abrupt interfaces on In₂AsP(001), and has no native oxide, interlayer, hydrogen or fixed charge. Both of the channel's faces end in In. The insulator has just enough extra anions to take the electrons of the faces' cut bonds. The channel is an unstrained, ordered cell of eight atoms, and not a random alloy. The insulator was melted and quenched between the faces by the learned potential PET-MAD, with every mass set to 25 u, under restraints that keep the channel whole, its back bonds free of anions, the anions apart and the film unpolarised. Then r²SCAN relaxed it for up to about eight steps at one k-point, with the channel's inner planes held, and lined up the two sides by the potentials at their atoms. The insulator's edges are medians over 6 cells of the glass alone, which PET-MAD quenched and r²SCAN relaxed. They are from PBE0 with 1/ε∞ of exact exchange, in one snapshot of PET-MAD's zero-point and 300 K vibrations. The channel's edges are HSE06's at r²SCAN's lattice, with the valence edge raised as spin–orbit coupling raises r²SCAN's. The code is our DFT code, but for the channel's lattice and spin–orbit shift and the glass's ε∞, which are VASP's.", "check_against_measurements": {"summary": "This method failed its check, against internal photoemission from one group on 12 channels and photoemission from seven groups on silicon. Between channels, a change in the insulator's conduction edge over the channel's valence edge was 0.68 eV off (root mean square), where 0.5 was allowed and predicting no change gives 0.70. A change of insulator was 0.69 eV off for electrons, against 0.64, and 0.87 for holes, against 0.92. Without silica, both were about twice as far off as predicting no change. Against internal photoemission, the conduction edges of insulators other than silica lay 0.5 eV too low on silicon, on average, and 0.5 eV too high on germanium. Barriers for holes were 0.7 eV too high on average, and Al₂O₃'s and HfO₂'s on silicon 0.9 to 2.3 eV too high. Nine of the alloy channels weren't compared, SiGe among them. The channel's gap, which the barrier for electrons subtracts, is unchecked, as are the density, the permittivity and the bonds.", "properties": {}}, "caveats": ["The potential feels no long-range field, and it sets where the ions near the interface end up, and so the interface's dipole. Melting eight pairs again in r²SCAN moved their mean barriers by up to 0.7 eV, and the standard errors leave that out.", "A stack has a gap if r²SCAN gives it over 0.3 eV at its one k-point. The others are averaged in, and the mean is unsound if they are the majority.", "By our own rule, a cell is partly crystallised if its cations' strongest Bragg peak is over half a perfect crystal's. Glassy ones have 0.15 to 0.4 of it, and some lie between.", "The hybrid's gaps of these glasses can miss those of real films by about 2 eV either way. Silica's is 9.9 eV against a measured 8.9 (Afanas'ev and Stesmans, 2000)."], "this_stack": {"electron_barrier_ev": 1.216, "hole_barrier_ev": 1.967, "r2scan_gap_at_one_k_point_ev": 1.276}, "mean_of_all_stacks": {"electron_barrier_ev": 1.243, "hole_barrier_ev": 1.94, "percent_with_a_gap": 100.0}, "partly_crystallised": false, "strongest_bragg_peak_of_the_cations": 0.148, "mean_atom_of_the_channel_faces": {"bonds_to_insulator_anions": 2.25, "bonds_to_insulator_cations": 0.375, "bonds_along_the_face": 0.0, "share_with_under_four_bonds": 0.0}, "largest_force_left_ev_angstrom": 0.093, "quench_ps": 14.7, "structure_from_learned_potential": {"lattice_angstrom": [[12.012, 0.0, 0.0], [0.0, 12.012, 0.0], [0.0, 0.0, 34.391]], "sites_fractional": [["In", 0.9754, 0.9792, 0.4237], ["In", 0.2755, 0.3032, 0.4438], ["In", 0.0028, 0.5029, 0.4441], ["In", 0.265, 0.7456, 0.44], ["In", 0.4761, 0.9881, 0.4367], ["In", 0.7682, 0.2855, 0.4327], ["In", 0.5173, 0.521, 0.4379], ["In", 0.743, 0.7464, 0.4469], ["P", 0.1287, 0.3837, 0.3965], ["As", 0.3655, 0.138, 0.3968], ["P", 0.1353, 0.8715, 0.3944], ["As", 0.3776, 0.6233, 0.3917], ["P", 0.6219, 0.3835, 0.3932], ["As", 0.8702, 0.1374, 0.3885], ["P", 0.6258, 0.8764, 0.3968], ["As", 0.8705, 0.6243, 0.3974], ["In", 0.0141, 0.2572, 0.3494], ["In", 0.2473, 0.0051, 0.3504], ["In", 0.0035, 0.7452, 0.3521], ["In", 0.2446, 0.5005, 0.3491], ["In", 0.5027, 0.248, 0.3506], ["In", 0.74, 0.9974, 0.3497], ["In", 0.5084, 0.7554, 0.3505], ["In", 0.7498, 0.5056, 0.3498], ["P", 0.125, 0.125, 0.3056], ["As", 0.375, 0.375, 0.3056], ["P", 0.125, 0.625, 0.3056], ["As", 0.375, 0.875, 0.3056], ["P", 0.625, 0.125, 0.3056], ["As", 0.875, 0.375, 0.3056], ["P", 0.625, 0.625, 0.3056], ["As", 0.875, 0.875, 0.3056], ["In", 0.004, 0.0, 0.2619], ["In", 0.246, 0.25, 0.2619], ["In", 0.004, 0.5, 0.2619], ["In", 0.246, 0.75, 0.2619], ["In", 0.504, 0.0, 0.2619], ["In", 0.746, 0.25, 0.2619], ["In", 0.504, 0.5, 0.2619], ["In", 0.746, 0.75, 0.2619], ["P", 0.125, 0.375, 0.2183], ["As", 0.375, 0.125, 0.2183], ["P", 0.125, 0.875, 0.2183], ["As", 0.375, 0.625, 0.2183], ["P", 0.625, 0.375, 0.2183], ["As", 0.875, 0.125, 0.2183], ["P", 0.625, 0.875, 0.2183], ["As", 0.875, 0.625, 0.2183], ["In", 0.004, 0.25, 0.1746], ["In", 0.246, 0.0, 0.1746], ["In", 0.004, 0.75, 0.1746], ["In", 0.246, 0.5, 0.1746], ["In", 0.504, 0.25, 0.1746], ["In", 0.746, 0.0, 0.1746], ["In", 0.504, 0.75, 0.1746], ["In", 0.746, 0.5, 0.1746], ["P", 0.125, 0.125, 0.131], ["As", 0.375, 0.375, 0.131], ["P", 0.125, 0.625, 0.131], ["As", 0.375, 0.875, 0.131], ["P", 0.625, 0.125, 0.131], ["As", 0.875, 0.375, 0.131], ["P", 0.625, 0.625, 0.131], ["As", 0.875, 0.875, 0.131], ["In", 0.0128, 0.9927, 0.0865], ["In", 0.263, 0.2326, 0.0868], ["In", 0.0093, 0.4943, 0.0893], ["In", 0.2513, 0.7464, 0.0859], ["In", 0.5002, 0.0032, 0.0857], ["In", 0.7509, 0.2473, 0.0872], ["In", 0.5093, 0.4955, 0.0902], ["In", 0.7476, 0.7516, 0.0864], ["P", 0.1302, 0.3571, 0.0513], ["As", 0.3851, 0.1196, 0.0302], ["P", 0.141, 0.8804, 0.0406], ["As", 0.3833, 0.6109, 0.046], ["P", 0.6284, 0.3769, 0.0461], ["As", 0.8829, 0.1201, 0.0414], ["P", 0.6223, 0.8782, 0.0438], ["As", 0.8921, 0.6266, 0.0449], ["In", 0.0257, 0.236, 0.0012], ["In", 0.2811, 0.9543, 0.9829], ["In", 0.0341, 0.7362, 0.0], ["In", 0.2421, 0.4811, 0.0084], ["In", 0.5224, 0.2689, 0.9927], ["In", 0.7219, 0.0326, 0.0009], ["In", 0.507, 0.7383, 0.0017], ["In", 0.7441, 0.5154, 0.0068], ["Hf", 0.4355, 0.9629, 0.7765], ["Ga", 0.6675, 0.7424, 0.6013], ["Ga", 0.333, 0.3323, 0.6723], ["Hf", 0.3065, 0.9008, 0.8659], ["O", 0.1359, 0.5119, 0.6214], ["Hf", 0.5163, 0.1271, 0.8477], ["O", 0.625, 0.3082, 0.7536], ["Ga", 0.0462, 0.7894, 0.8328], ["O", 0.8609, 0.4268, 0.6206], ["Ga", 0.4343, 0.2093, 0.5918], ["N", 0.0036, 0.3375, 0.8293], ["Ga", 0.6965, 0.217, 0.5802], ["Ga", 0.8026, 0.7831, 0.7789], ["Ga", 0.278, 0.1337, 0.7485], ["O", 0.4767, 0.3119, 0.692], ["Ga", 0.0341, 0.9653, 0.6663], ["Ga", 0.9748, 0.8634, 0.599], ["O", 0.3042, 0.3812, 0.9624], ["O", 0.0412, 0.0853, 0.6954], ["N", 0.5749, 0.2066, 0.6185], ["Ga", 0.2948, 0.6193, 0.7157], ["O", 0.8311, 0.3306, 0.7664], ["Ga", 0.1384, 0.6553, 0.6017], ["O", 0.286, 0.5651, 0.8022], ["Ga", 0.0499, 0.7777, 0.7372], ["Ga", 0.2422, 0.3743, 0.7448], ["O", 0.5219, 0.7764, 0.6248], ["O", 0.6965, 0.8823, 0.5887], ["N", 0.6784, 0.7865, 0.8996], ["N", 0.433, 0.1276, 0.7616], ["O", 0.9425, 0.2493, 0.5213], ["O", 0.28, 0.9707, 0.7434], ["Ga", 0.9064, 0.7277, 0.6612], ["O", 0.2617, 0.0117, 0.4915], ["O", 0.5516, 0.0548, 0.8966], ["O", 0.3559, 0.753, 0.8898], ["O", 0.6064, 0.5668, 0.8857], ["Ga", 0.3297, 0.6491, 0.5447], ["O", 0.3319, 0.1051, 0.5719], ["O", 0.3862, 0.9371, 0.668], ["N", 0.9898, 0.8315, 0.784], ["O", 0.7324, 0.1848, 0.4831], ["Ga", 0.0628, 0.1942, 0.8238], ["Ga", 0.3846, 0.3829, 0.5205], ["O", 0.5621, 0.9863, 0.8148], ["O", 0.3796, 0.3648, 0.7703], ["Ga", 0.6915, 0.9485, 0.5424], ["Ga", 0.34, 0.125, 0.5149], ["O", 0.0816, 0.4166, 0.4914], ["Ga", 0.7334, 0.465, 0.5917], ["O", 0.365, 0.8031, 0.9723], ["O", 0.2043, 0.1936, 0.7959], ["Ga", 0.881, 0.3633, 0.8601], ["Ga", 0.9014, 0.8579, 0.5055], ["O", 0.474, 0.7023, 0.5398], ["O", 0.4082, 0.4127, 0.4681], ["Ga", 0.8425, 0.3716, 0.5191], ["O", 0.6999, 0.9237, 0.957], ["O", 0.0973, 0.655, 0.4579], ["Ga", 0.885, 0.0904, 0.8769], ["Ga", 0.9211, 0.3862, 0.9341], ["Ga", 0.1071, 0.2657, 0.5226], ["O", 0.4779, 0.0955, 0.4861], ["Ga", 0.5949, 0.3242, 0.6561], ["Ga", 0.8051, 0.8062, 0.8687], ["Ga", 0.875, 0.1213, 0.5025], ["O", 0.1762, 0.6281, 0.9866], ["Ga", 0.0018, 0.4583, 0.646], ["O", 0.643, 0.9902, 0.67], ["O", 0.7641, 0.4349, 0.8345], ["O", 0.666, 0.1832, 0.8243], ["Ga", 0.7149, 0.0178, 0.8162], ["Ga", 0.5157, 0.7751, 0.492], ["O", 0.0687, 0.6344, 0.8293], ["O", 0.4162, 0.6581, 0.749], ["O", 0.4216, 0.5696, 0.9317], ["Ga", 0.1392, 0.5718, 0.7878], ["O", 0.926, 0.49, 0.8928], ["O", 0.5741, 0.4494, 0.8089], ["Ga", 0.3757, 0.6846, 0.8009], ["O", 0.8477, 0.4063, 0.4663], ["N", 0.0472, 0.3694, 0.9623], ["O", 0.5005, 0.4744, 0.5502], ["O", 0.1266, 0.8146, 0.948], ["Ga", 0.1351, 0.0695, 0.9144], ["Ga", 0.1805, 0.0923, 0.5932], ["O", 0.1527, 0.6091, 0.9059], ["N", 0.4248, 0.2756, 0.8527], ["O", 0.0867, 0.9692, 0.6123], ["O", 0.251, 0.3117, 0.8945], ["O", 0.1575, 0.875, 0.8531], ["O", 0.6649, 0.1784, 0.9718], ["Ga", 0.4559, 0.6334, 0.8798], ["N", 0.5981, 0.6387, 0.476], ["N", 0.7037, 0.6154, 0.5677], ["N", 0.7846, 0.9399, 0.7763], ["O", 0.1482, 0.1594, 0.9588], ["N", 0.2633, 0.2647, 0.5047], ["O", 0.9912, 0.0085, 0.9139], ["O", 0.1089, 0.3618, 0.5671], ["O", 0.9022, 0.792, 0.56], ["O", 0.8529, 0.7092, 0.4953], ["Ga", 0.8859, 0.574, 0.7223], ["Ga", 0.8439, 0.6498, 0.5437], ["O", 0.0044, 0.072, 0.4756], ["Ga", 0.1069, 0.2128, 0.6772], ["O", 0.0285, 0.7328, 0.6236], ["Ga", 0.707, 0.2871, 0.9343], ["Ga", 0.4824, 0.2654, 0.7449], ["O", 0.2668, 0.721, 0.503], ["Ga", 0.8628, 0.2809, 0.6458], ["O", 0.2848, 0.4708, 0.7026], ["Ga", 0.2835, 0.199, 0.8464], ["Ga", 0.3816, 0.7119, 0.6304], ["O", 0.3914, 0.4962, 0.8635], ["O", 0.0922, 0.6331, 0.5494], ["O", 0.4741, 0.2541, 0.5383], ["Ga", 0.4273, 0.4099, 0.8196], ["Ga", 0.964, 0.4001, 0.7824], ["Ga", 0.9929, 0.8521, 0.9226], ["N", 0.6472, 0.6402, 0.9739], ["O", 0.909, 0.8851, 0.6492], ["Ga", 0.7373, 0.7651, 0.9498], ["O", 0.1076, 0.1142, 0.5464], ["N", 0.6152, 0.4701, 0.6332], ["Ga", 0.5898, 0.1749, 0.5088], ["O", 0.6798, 0.6765, 0.7704], ["O", 0.7628, 0.6854, 0.6428], ["O", 0.4161, 0.8367, 0.4579], ["O", 0.1619, 0.6684, 0.7436], ["N", 0.9967, 0.3202, 0.6696], ["O", 0.8601, 0.8863, 0.4538], ["N", 0.7243, 0.3493, 0.5538], ["N", 0.8407, 0.2553, 0.9011], ["O", 0.7897, 0.7064, 0.8275], ["O", 0.6464, 0.0958, 0.55], ["O", 0.8402, 0.9898, 0.5277], ["Ga", 0.0195, 0.6076, 0.8809], ["Ga", 0.657, 0.9453, 0.9044], ["Ga", 0.0616, 0.486, 0.5377], ["O", 0.9074, 0.5062, 0.5413], ["O", 0.3125, 0.7348, 0.68], ["O", 0.8049, 0.1588, 0.6155], ["O", 0.1909, 0.187, 0.6328], ["Ga", 0.4754, 0.4692, 0.6048], ["O", 0.5162, 0.8662, 0.7365], ["Ga", 0.582, 0.5318, 0.9383], ["O", 0.3614, 0.0471, 0.8395], ["Ga", 0.1746, 0.3096, 0.94], ["Ga", 0.6854, 0.1207, 0.6512], ["O", 0.3599, 0.8363, 0.8105], ["N", 0.3644, 0.3444, 0.6157], ["Ga", 0.5876, 0.5897, 0.5298], ["Hf", 0.535, 0.8746, 0.6752], ["N", 0.5578, 0.3662, 0.9374], ["O", 0.7868, 0.4082, 0.9599], ["O", 0.8999, 0.7354, 0.7188], ["O", 0.118, 0.4319, 0.7659], ["Hf", 0.6627, 0.5838, 0.8302], ["Hf", 0.3929, 0.3918, 0.9085], ["Ga", 0.2712, 0.8856, 0.6978], ["Hf", 0.2491, 0.6966, 0.9387], ["N", 0.2382, 0.2487, 0.7103], ["Ga", 0.6702, 0.582, 0.6694], ["O", 0.2724, 0.725, 0.5902], ["O", 0.9377, 0.5468, 0.7695], ["O", 0.2873, 0.4962, 0.5483], ["Ga", 0.7472, 0.3444, 0.7228], ["Ga", 0.1135, 0.7208, 0.5049], ["O", 0.1165, 0.8586, 0.6959], ["O", 0.5869, 0.6984, 0.6908], ["O", 0.2633, 0.9816, 0.92], ["O", 0.8964, 0.7865, 0.9607], ["Ga", 0.9295, 0.9766, 0.7912], ["Ga", 0.5584, 0.7117, 0.7425], ["Ga", 0.6907, 0.3283, 0.8026], ["N", 0.9521, 0.0879, 0.826], ["O", 0.3809, 0.5643, 0.6273], ["Ga", 0.2343, 0.4145, 0.5939], ["O", 0.9639, 0.5809, 0.6757], ["O", 0.5085, 0.667, 0.8287], ["N", 0.9574, 0.7643, 0.8793], ["N", 0.7295, 0.2622, 0.6777], ["O", 0.1525, 0.14, 0.8675], ["Ga", 0.1196, 0.01, 0.5056], ["O", 0.0597, 0.8653, 0.5106], ["O", 0.7522, 0.5029, 0.7077], ["N", 0.7744, 0.979, 0.8671], ["O", 0.6318, 0.873, 0.5008]]}, "structure_after_r2scan": {"lattice_angstrom": [[12.012, 0.0, 0.0], [0.0, 12.012, 0.0], [0.0, 0.0, 34.391]], "sites_fractional": [["In", 0.9669, 0.9785, 0.4229], ["In", 0.2711, 0.2968, 0.4427], ["In", 0.994, 0.4985, 0.4434], ["In", 0.2514, 0.7458, 0.4393], ["In", 0.4768, 0.9832, 0.4397], ["In", 0.7581, 0.2853, 0.4318], ["In", 0.5061, 0.5192, 0.4371], ["In", 0.7356, 0.7404, 0.4433], ["P", 0.1237, 0.3809, 0.3963], ["As", 0.3657, 0.1332, 0.3975], ["P", 0.1279, 0.8722, 0.3939], ["As", 0.3686, 0.6243, 0.3914], ["P", 0.6137, 0.3838, 0.3922], ["As", 0.8637, 0.1384, 0.3882], ["P", 0.6205, 0.875, 0.3963], ["As", 0.8669, 0.6205, 0.3962], ["In", 0.0114, 0.2546, 0.3494], ["In", 0.2459, 0.0037, 0.3506], ["In", 0.0003, 0.7431, 0.3517], ["In", 0.2414, 0.4971, 0.3491], ["In", 0.4987, 0.2445, 0.3504], ["In", 0.7373, 0.9953, 0.3495], ["In", 0.5041, 0.7523, 0.3505], ["In", 0.746, 0.502, 0.3493], ["P", 0.125, 0.125, 0.3056], ["As", 0.375, 0.375, 0.3056], ["P", 0.125, 0.625, 0.3056], ["As", 0.375, 0.875, 0.3056], ["P", 0.625, 0.125, 0.3056], ["As", 0.875, 0.375, 0.3056], ["P", 0.625, 0.625, 0.3056], ["As", 0.875, 0.875, 0.3056], ["In", 0.004, 0.0, 0.2619], ["In", 0.246, 0.25, 0.2619], ["In", 0.004, 0.5, 0.2619], ["In", 0.246, 0.75, 0.2619], ["In", 0.504, 0.0, 0.2619], ["In", 0.746, 0.25, 0.2619], ["In", 0.504, 0.5, 0.2619], ["In", 0.746, 0.75, 0.2619], ["P", 0.125, 0.375, 0.2183], ["As", 0.375, 0.125, 0.2183], ["P", 0.125, 0.875, 0.2183], ["As", 0.375, 0.625, 0.2183], ["P", 0.625, 0.375, 0.2183], ["As", 0.875, 0.125, 0.2183], ["P", 0.625, 0.875, 0.2183], ["As", 0.875, 0.625, 0.2183], ["In", 0.004, 0.25, 0.1746], ["In", 0.246, 0.0, 0.1746], ["In", 0.004, 0.75, 0.1746], ["In", 0.246, 0.5, 0.1746], ["In", 0.504, 0.25, 0.1746], ["In", 0.746, 0.0, 0.1746], ["In", 0.504, 0.75, 0.1746], ["In", 0.746, 0.5, 0.1746], ["P", 0.125, 0.125, 0.131], ["As", 0.375, 0.375, 0.131], ["P", 0.125, 0.625, 0.131], ["As", 0.375, 0.875, 0.131], ["P", 0.625, 0.125, 0.131], ["As", 0.875, 0.375, 0.131], ["P", 0.625, 0.625, 0.131], ["As", 0.875, 0.875, 0.131], ["In", 0.0109, 0.9943, 0.0862], ["In", 0.2617, 0.234, 0.0863], ["In", 0.0077, 0.4955, 0.089], ["In", 0.2488, 0.7484, 0.0854], ["In", 0.4984, 0.0043, 0.085], ["In", 0.7495, 0.2483, 0.0868], ["In", 0.5067, 0.498, 0.0895], ["In", 0.7459, 0.7519, 0.0861], ["P", 0.1273, 0.3578, 0.0506], ["As", 0.3817, 0.1205, 0.0294], ["P", 0.1374, 0.8813, 0.0398], ["As", 0.3777, 0.6114, 0.0449], ["P", 0.6255, 0.3778, 0.0455], ["As", 0.8775, 0.1183, 0.0411], ["P", 0.6175, 0.8752, 0.0432], ["As", 0.8869, 0.6247, 0.044], ["In", 0.022, 0.2326, 0.0018], ["In", 0.2709, 0.9598, 0.9814], ["In", 0.025, 0.7388, 0.9997], ["In", 0.238, 0.4817, 0.0065], ["In", 0.519, 0.2699, 0.9923], ["In", 0.7149, 0.0313, 0.0007], ["In", 0.4979, 0.7388, 0.9998], ["In", 0.739, 0.515, 0.005], ["Hf", 0.4222, 0.9632, 0.7753], ["Ga", 0.6501, 0.7414, 0.5998], ["Ga", 0.3186, 0.3326, 0.6713], ["Hf", 0.2936, 0.8974, 0.8636], ["O", 0.1197, 0.5113, 0.6202], ["Hf", 0.5067, 0.1252, 0.8472], ["O", 0.6125, 0.3045, 0.7523], ["Ga", 0.0312, 0.7863, 0.8318], ["O", 0.8457, 0.4249, 0.6188], ["Ga", 0.4196, 0.21, 0.5912], ["N", 0.9916, 0.3375, 0.8277], ["Ga", 0.6831, 0.2171, 0.5793], ["Ga", 0.788, 0.7835, 0.7777], ["Ga", 0.2635, 0.1343, 0.748], ["O", 0.4623, 0.3126, 0.6909], ["Ga", 0.0175, 0.9663, 0.6651], ["Ga", 0.9607, 0.8626, 0.598], ["O", 0.2999, 0.3774, 0.9618], ["O", 0.0234, 0.0867, 0.6941], ["N", 0.5607, 0.2071, 0.6175], ["Ga", 0.2785, 0.6194, 0.7144], ["O", 0.8189, 0.3306, 0.7644], ["Ga", 0.1235, 0.655, 0.6008], ["O", 0.2685, 0.5655, 0.8004], ["Ga", 0.0334, 0.7771, 0.736], ["Ga", 0.2293, 0.3749, 0.7437], ["O", 0.5051, 0.7779, 0.6232], ["O", 0.6802, 0.8785, 0.5844], ["N", 0.6641, 0.7866, 0.899], ["N", 0.4187, 0.1274, 0.7595], ["O", 0.9274, 0.2483, 0.5199], ["O", 0.265, 0.9711, 0.7424], ["Ga", 0.8898, 0.7278, 0.6599], ["O", 0.2473, 0.0098, 0.491], ["O", 0.5392, 0.0552, 0.8965], ["O", 0.3419, 0.7499, 0.8884], ["O", 0.5956, 0.5667, 0.8838], ["Ga", 0.3156, 0.6491, 0.544], ["O", 0.3168, 0.1056, 0.5714], ["O", 0.3697, 0.9365, 0.667], ["N", 0.9742, 0.8292, 0.783], ["O", 0.7168, 0.186, 0.4817], ["Ga", 0.0503, 0.1938, 0.8228], ["Ga", 0.369, 0.3823, 0.5197], ["O", 0.5499, 0.9875, 0.8127], ["O", 0.3668, 0.3656, 0.7689], ["Ga", 0.6721, 0.9503, 0.5393], ["Ga", 0.3246, 0.1235, 0.5144], ["O", 0.0675, 0.4146, 0.4914], ["Ga", 0.7176, 0.4647, 0.5904], ["O", 0.3546, 0.8063, 0.9711], ["O", 0.1922, 0.1921, 0.7954], ["Ga", 0.869, 0.3638, 0.8586], ["Ga", 0.8869, 0.8568, 0.5037], ["O", 0.4599, 0.7003, 0.5379], ["O", 0.3985, 0.4092, 0.4674], ["Ga", 0.8286, 0.3716, 0.5181], ["O", 0.69, 0.9246, 0.9563], ["O", 0.0829, 0.6532, 0.457], ["Ga", 0.8722, 0.0901, 0.8755], ["Ga", 0.9172, 0.3777, 0.9327], ["Ga", 0.0927, 0.2659, 0.5211], ["O", 0.4627, 0.1005, 0.4857], ["Ga", 0.5799, 0.3248, 0.6551], ["Ga", 0.7902, 0.8057, 0.8677], ["Ga", 0.8596, 0.1213, 0.5009], ["O", 0.1682, 0.6286, 0.9858], ["Ga", 0.9853, 0.4581, 0.6448], ["O", 0.6264, 0.989, 0.6678], ["O", 0.7524, 0.4354, 0.8327], ["O", 0.6553, 0.1835, 0.8234], ["Ga", 0.7033, 0.02, 0.8147], ["Ga", 0.5014, 0.7716, 0.4902], ["O", 0.0525, 0.6312, 0.8282], ["O", 0.4003, 0.6581, 0.7471], ["O", 0.415, 0.5653, 0.9305], ["Ga", 0.1218, 0.5711, 0.786], ["O", 0.9161, 0.4859, 0.8926], ["O", 0.5615, 0.4473, 0.8074], ["Ga", 0.361, 0.6824, 0.7993], ["O", 0.8356, 0.4069, 0.4652], ["N", 0.044, 0.3588, 0.9603], ["O", 0.4851, 0.4744, 0.5494], ["O", 0.1117, 0.8179, 0.9476], ["Ga", 0.1233, 0.0649, 0.9131], ["Ga", 0.1651, 0.0926, 0.5923], ["O", 0.1382, 0.613, 0.9054], ["N", 0.4163, 0.2725, 0.8506], ["O", 0.0721, 0.9687, 0.6114], ["O", 0.2523, 0.296, 0.8958], ["O", 0.1444, 0.8716, 0.851], ["O", 0.6597, 0.1776, 0.9716], ["Ga", 0.442, 0.6302, 0.8786], ["N", 0.5869, 0.6377, 0.4749], ["N", 0.6886, 0.6139, 0.5668], ["N", 0.7715, 0.9401, 0.775], ["O", 0.1448, 0.1469, 0.9596], ["N", 0.2494, 0.2635, 0.5037], ["O", 0.9782, 0.0078, 0.9124], ["O", 0.0948, 0.3603, 0.566], ["O", 0.8902, 0.7922, 0.5585], ["O", 0.8309, 0.7109, 0.4948], ["Ga", 0.8689, 0.5739, 0.7209], ["Ga", 0.8282, 0.651, 0.5432], ["O", 0.9906, 0.0718, 0.4748], ["Ga", 0.0913, 0.2141, 0.6767], ["O", 0.0131, 0.7321, 0.6226], ["Ga", 0.7014, 0.286, 0.9341], ["Ga", 0.4688, 0.2651, 0.7438], ["O", 0.2526, 0.7198, 0.5022], ["Ga", 0.8477, 0.2803, 0.6445], ["O", 0.2706, 0.471, 0.7012], ["Ga", 0.2727, 0.1956, 0.8464], ["Ga", 0.3652, 0.7132, 0.6295], ["O", 0.3783, 0.4921, 0.8623], ["O", 0.0777, 0.6323, 0.5485], ["O", 0.4594, 0.2562, 0.5384], ["Ga", 0.4154, 0.4061, 0.8185], ["Ga", 0.951, 0.3993, 0.7807], ["Ga", 0.9778, 0.8514, 0.9215], ["N", 0.6399, 0.6389, 0.9725], ["O", 0.893, 0.8855, 0.6478], ["Ga", 0.7266, 0.7655, 0.9488], ["O", 0.093, 0.1139, 0.5454], ["N", 0.5998, 0.4695, 0.6317], ["Ga", 0.5749, 0.1795, 0.5084], ["O", 0.6649, 0.6767, 0.7685], ["O", 0.7465, 0.6862, 0.6413], ["O", 0.4028, 0.8328, 0.4557], ["O", 0.1447, 0.6671, 0.7416], ["N", 0.9803, 0.3206, 0.6692], ["O", 0.852, 0.881, 0.451], ["N", 0.7086, 0.3491, 0.5522], ["N", 0.8316, 0.2533, 0.8995], ["O", 0.774, 0.7075, 0.8261], ["O", 0.6321, 0.0977, 0.5489], ["O", 0.8206, 0.9881, 0.524], ["Ga", 0.006, 0.6063, 0.8802], ["Ga", 0.6449, 0.9458, 0.904], ["Ga", 0.0464, 0.4851, 0.5374], ["O", 0.8926, 0.5074, 0.5397], ["O", 0.2942, 0.7353, 0.6787], ["O", 0.7905, 0.1574, 0.6145], ["O", 0.1729, 0.188, 0.6317], ["Ga", 0.4594, 0.4694, 0.6038], ["O", 0.5016, 0.8659, 0.7352], ["Ga", 0.5742, 0.5325, 0.9366], ["O", 0.3498, 0.0455, 0.8387], ["Ga", 0.1741, 0.2977, 0.9408], ["Ga", 0.67, 0.1206, 0.6502], ["O", 0.3473, 0.8349, 0.8085], ["N", 0.3491, 0.345, 0.6149], ["Ga", 0.5738, 0.5878, 0.5286], ["Hf", 0.5185, 0.8742, 0.6739], ["N", 0.5532, 0.3649, 0.9363], ["O", 0.7853, 0.4024, 0.9601], ["O", 0.8838, 0.7351, 0.7173], ["O", 0.1034, 0.4308, 0.7639], ["Hf", 0.6489, 0.5831, 0.8283], ["Hf", 0.389, 0.3884, 0.9078], ["Ga", 0.2548, 0.8857, 0.6971], ["Hf", 0.2335, 0.7023, 0.9379], ["N", 0.2233, 0.2488, 0.7092], ["Ga", 0.6543, 0.5817, 0.6678], ["O", 0.257, 0.7251, 0.5891], ["O", 0.9246, 0.5464, 0.7677], ["O", 0.2723, 0.4959, 0.5475], ["Ga", 0.7331, 0.3435, 0.7213], ["Ga", 0.0995, 0.7193, 0.504], ["O", 0.0994, 0.861, 0.6953], ["O", 0.5701, 0.6979, 0.689], ["O", 0.2518, 0.9767, 0.9175], ["O", 0.8843, 0.7857, 0.9602], ["Ga", 0.9167, 0.9755, 0.7901], ["Ga", 0.5429, 0.7115, 0.7408], ["Ga", 0.6778, 0.3282, 0.8012], ["N", 0.937, 0.0898, 0.824], ["O", 0.3664, 0.5658, 0.6262], ["Ga", 0.2189, 0.4141, 0.593], ["O", 0.9448, 0.5801, 0.6739], ["O", 0.4932, 0.6635, 0.827], ["N", 0.943, 0.7628, 0.8782], ["N", 0.7144, 0.2618, 0.6763], ["O", 0.1378, 0.1393, 0.8667], ["Ga", 0.1049, 0.0093, 0.505], ["O", 0.0453, 0.8643, 0.5084], ["O", 0.7353, 0.5026, 0.7063], ["N", 0.7609, 0.9781, 0.8659], ["O", 0.6006, 0.8877, 0.4973]]}, "definitions": "The barrier for holes is the channel's valence edge less the insulator's, and that for electrons is the insulator's conduction edge less the channel's. By our own rule, the glass's valence edge passes over one filled level for every 20 anions, which in oxides usually puts it 0.2 to 0.7 eV under the highest, and with nitrogen can put it further. Its conduction edge passes over up to as many empty levels that are spread over fewer than ten atoms.", "run_times": ["r²SCAN and HSE06 on the channel's crystal in our DFT code (8 atoms): 118 s on 16 vCPUs (AMD EPYC).", "melt, quench and vibrations of the glass with PET-MAD, 6 runs (123 atoms): 2,699 to 3,093 s each on 4 vCPUs (AMD EPYC).", "r²SCAN relaxation of the glass in our DFT code, 6 runs (123 atoms): 178 to 800 s each on 16 vCPUs (AMD EPYC, Intel Xeon).", "levels of the glass in our DFT code, once with HSE06 and twice with dielectric-dependent PBE0, 6 runs (123 atoms): 485 to 1,873 s each on 16 vCPUs (AMD EPYC, Intel Xeon).", "melt and quench of the insulator on the channel with PET-MAD, 10 runs (277 atoms): 645 to 2,672 s each on 16 vCPUs (AMD EPYC, Intel Xeon).", "r²SCAN relaxation of the stack in our DFT code, 10 runs (277 atoms): 356 to 872 s each on 16 vCPUs (Intel Xeon)."]}